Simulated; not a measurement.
{"formula": "Au4Al3Sn", "space_group": "Pmm2", "property": "Mössbauer parameters", "of": {"nucleus": "197Au"}, "method": {"name": "r²SCAN", "program": "dft", "known_error": "Those of linear gold(I) were 11 to 38% too small, and those of square-planar gold(III) up to 1.9 mm/s off, most of all where the measured one is near zero."}, "notes": ["Spin–orbit coupling is left out, which can move the gradients at and beside Au and Sn. In our tests it moved some heavy elements' by next to nothing, and Bi's in Bi₂Se₃ by over half.", "The line was fitted to shifts from −1.47 to +2.45 mm/s, so one outside that range may be further off."], "values": {"sites": {"Au1": {"isomer_shift_mm_per_s": null, "quadrupole_splitting_mm_per_s": 1.57, "Vzz_1e21_V_per_m2": 14.8, "asymmetry": 0.17, "Vzz_axis": "along a"}, "Au2": {"isomer_shift_mm_per_s": null, "quadrupole_splitting_mm_per_s": -1.7, "Vzz_1e21_V_per_m2": -15.2, "asymmetry": 0.59, "Vzz_axis": "along b"}, "Au3": {"isomer_shift_mm_per_s": null, "quadrupole_splitting_mm_per_s": 1.95, "Vzz_1e21_V_per_m2": 18.0, "asymmetry": 0.36, "Vzz_axis": "along a"}, "Au4": {"isomer_shift_mm_per_s": null, "quadrupole_splitting_mm_per_s": 1.92, "Vzz_1e21_V_per_m2": 17.9, "asymmetry": 0.26, "Vzz_axis": "along a"}}}, "structure": {"cell": {"a": 3.382, "b": 4.177, "c": 10.303}, "sites": [["Au", "1a", 0, 0, 0], ["Au", "1b", 0, 0.5, 0.1988], ["Au", "1c", 0.5, 0, 0.4858], ["Au", "1d", 0.5, 0.5, 0.6691], ["Al", "1a", 0, 0, 0.7231], ["Al", "1b", 0, 0.5, 0.4448], ["Al", "1c", 0.5, 0, 0.2391], ["Sn", "1d", 0.5, 0.5, 0.9308]], "relaxed_in": "r²SCAN", "starting_structure": "a guess, made by putting other elements into another crystal's structure, and relaxing or resizing it with learned potentials"}, "ground_state": {"method": "r²SCAN", "program": "dft", "energy_above_hull_meV_per_atom": 102, "magnetic_order": "none"}, "notes_on_the_results": {"notes": ["The parameters are for atoms at rest. Velocities are for the γ ray of 77.3 keV. The splitting has the sign of eQVzz, for the ground level's tabulated quadrupole moment Q of +547 mb (Stone, IAEA, INDC(NDS)-0833, 2021). A site's number counts its element's sites in the structure's order.", "At Au1 the isomer shift comes out as +3.46 mm/s.", "At Au2 the isomer shift comes out as +4.95 mm/s.", "At Au3 the isomer shift comes out as +4.69 mm/s.", "At Au4 the isomer shift comes out as +3.61 mm/s.", "By Löwdin's projections in the DFT code, Au2's d orbitals hold 9.61 electrons, and dxy + dx²−y² − (dxz + dyz)/2 − dz² is +0.02, with z along the axis of Vzz; Au3's d orbitals hold 9.58 electrons, and dxy + dx²−y² − (dxz + dyz)/2 − dz² is −0.03, with z along the axis of Vzz; Au4's d orbitals hold 9.58 electrons, and dxy + dx²−y² − (dxz + dyz)/2 − dz² is −0.03, with z along the axis of Vzz. These counts move charge from anions to cations, so they compare only between sites with like neighbours, and to about 0.03 electron. A positive imbalance makes Vzz more positive, but uneven p orbitals, which aren't counted, often outweigh it.", "The isomer shift is against a source in Pt, from the density at the nucleus by a straight line that is fitted to the measured shifts of 12 sites. It misses those by nearly a fifth of their range, so the shift isn't given as a value."]}, "run_times": {"this_property": ["r²SCAN single point with electric field gradients (8 atoms, 2,640 k-points): 6.6 min on 4 vCPUs (Intel Xeon).", "r²SCAN single point with electric field gradients on a coarser k-mesh as a check (8 atoms, 1,320 k-points): 1.8 min on 4 vCPUs (Intel Xeon).", "r²SCAN single point (8 atoms, 594 k-points): 79 s on 4 vCPUs (Intel Xeon).", "Together these used 39 vCPU-minutes."]}}